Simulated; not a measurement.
{"formula": "Sc4SnSbN", "space_group": "Cmcm", "property": "Bader charges", "method": {"name": "r²SCAN, with Bader's analysis of the density", "program": "our DFT code", "known_error": "In our tests on over 100 crystals, our DFT code's and VASP's mean charges of an element differed by 0.01 e in the median, and by about 0.3 e at most, in perchlorates, where our DFT code's match a calculation with all the electrons."}, "notes": ["A Bader charge is not an oxidation state: in a salt it's usually smaller, and in an alloy it also counts how the atoms share the space.", "Our own script averages the atoms' charges, and gives any maximum of the density on a bond between two like atoms of a non-metal or metalloid to those atoms.", "Electrons between the atoms, as in an electride, count as an atom's unless the density has a maximum there.", "The values leave out spin–orbit coupling."], "caution": "The crystal's structure or ground state is in some doubt; see the notes after the results.", "structure": {"cell": {"a": 6.152, "b": 15, "c": 6.153}, "sites": [["Sc", "4c", 0, 0.0939, 0.25], ["Sc", "4c", 0, 0.4065, 0.25], ["Sc", "8d", 0.25, 0.25, 0], ["Sn", "4c", 0, 0.6048, 0.25], ["Sb", "4c", 0, 0.8946, 0.25], ["N", "4c", 0, 0.2498, 0.25]], "relaxed_in": "r²SCAN", "starting_structure": "a calculated one from the Alexandria database"}, "values": {"mean_charges_e": {"Sc": 1.5, "Sn": -2.07, "Sb": -1.94, "N": -2.0}, "mean_basin_volumes_Å3": {"Sc": 12.0, "Sn": 40.1, "Sb": 39.7, "N": 14.2}}, "ground_state": {"method": "r²SCAN", "program": "our DFT code", "energy_above_hull_meV_per_atom": 33, "magnetic_order": "ferromagnetic"}, "notes_on_the_results": {"notes": ["The remaining notes are on the crystal's structure and ground state.", "DFT often gives a metal weak moments that the real one lacks, so this one's may not be real."]}, "run_times": {"this_property": ["Our DFT code, r²SCAN single point with Bader charges (14 atoms, 320 k-points, spin-polarised): 39 s on 16 vCPUs (AMD EPYC)."]}}